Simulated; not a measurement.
{"formula": "Sr4Ti3O10", "space_group": "I4/mmm", "property": "Seebeck coefficient against doping and temperature", "of": {"carriers": "electrons"}, "method": {"name": "Boltzmann equation at a constant relaxation time, on r²SCAN's bands with spin–orbit coupling", "program": "The DFT code and BoltzTraP2 26.3.1", "known_error": "In our only tests with gaps over 1 eV in r²SCAN, on three oxides and TiCoSb, whose gaps reach 2.2 eV, it fell short of all 14 measured coefficients, typically by a third. Our checks add no k-points between the lines that a note describes, so a value can occasionally be off by several times what they show, above all where many bands cross near an edge, as in a supercell."}, "notes": ["Each mass is that of one parabolic band with as many electrons and the same conductivity or Seebeck coefficient.", "While one sign of carrier conducts, the coefficient depends on how the relaxation time changes with energy, and not on its length. The second set of values has scattering in proportion to the density of states, which in doped crystals missed measurements by more, nearly always falling short, and sometimes had the wrong sign.", "The highest power factor is sought among the dopings of 10¹⁷ to 10²¹ per cm³ that give the coefficient the carriers' own sign, and leave the Fermi level within 0.5 eV of the gap.", "Doping only moves the Fermi level in the static crystal's bands, which is crude at 10²¹ per cm³. Phonon drag and polarons are left out, and whether the crystal can be so doped or so heated isn't calculated.", "The remaining notes are on the crystal's structure and ground state.", "The gap in r²SCAN is typically 20 to 30% too narrow, by our tests."], "caution": "Some of these results are doubtful; see the notes after them.", "values": {"net_doping_per_cm3": [1e+18, 1e+19, 1e+20, 1e+21], "seebeck_coefficient_microvolt_per_K": {"300 K": [-532, -334, -140, -29], "600 K": [-600, -402, -207, -62], "900 K": [-648, -450, -255, -99]}, "seebeck_coefficient_with_scattering_by_density_of_states_microvolt_per_K": {"300 K": [-516, -320, -132, -14], "600 K": [-579, -380, -183, -16], "900 K": [-612, -414, -215, -32]}, "seebeck_coefficient_by_axis_microvolt_per_K": {"a": {"300 K": [-532, -334, -140, -28], "600 K": [-600, -402, -207, -60], "900 K": [-647, -449, -254, -97]}, "c": {"300 K": [-443, -245, -52, -450], "600 K": [-882, -694, -582, -316], "900 K": [-982, -783, -578, -267]}}, "conductivity_over_relaxation_time_1e18_per_ohm_m_s": {"300 K": [0.041, 0.41, 4.1, 35], "600 K": [0.04, 0.4, 3.9, 33], "900 K": [0.037, 0.37, 3.7, 31]}, "conductivity_over_relaxation_time_by_axis_1e18_per_ohm_m_s": {"a": {"300 K": [0.062, 0.62, 6.1, 52], "600 K": [0.059, 0.59, 5.9, 49], "900 K": [0.056, 0.56, 5.5, 46]}, "c": {"300 K": [4.1e-05, 0.00038, 0.002, 0.087], "600 K": [4.1e-05, 0.00041, 0.0044, 0.6], "900 K": [0.0002, 0.0021, 0.024, 0.97]}}, "fermi_level_above_the_conduction_band_bottom_eV": {"300 K": [-0.1, -0.04, 0.04, 0.3], "600 K": [-0.25, -0.13, 0.01, 0.28], "900 K": [-0.41, -0.23, -0.04, 0.26]}, "conductivity_mass_in_electron_masses": {"300 K": [0.68, 0.68, 0.69, 0.81], "600 K": [0.71, 0.71, 0.72, 0.85], "900 K": [0.75, 0.75, 0.77, 0.91]}, "seebeck_mass_in_electron_masses": {"300 K": [1.3, 1.3, 1.2, 0.96], "600 K": [1.1, 1.1, 1.1, 1.1], "900 K": [1.1, 1.1, 1.1, 1.2]}, "highest_power_factor_over_relaxation_time_1e10_W_per_m_K2_s": {"300 K": 8.2, "600 K": 18, "900 K": 31}, "doping_at_that_power_factor_per_cm3": {"300 K": 7e+19, "600 K": 2e+20, "900 K": 5e+20}, "seebeck_coefficient_at_that_power_factor_microvolt_per_K": {"300 K": -165, "600 K": -155, "900 K": -139}, "gap_of_these_bands_eV": 2.26}, "structure": {"cell": {"a": 3.905, "c": 28.146}, "sites": [["Sr", "4e", 0, 0, 0.2976], ["Sr", "4e", 0, 0, 0.4315], ["Ti", "2a", 0, 0, 0], ["Ti", "4e", 0, 0, 0.1401], ["O", "4c", 0, 0.5, 0], ["O", "4e", 0, 0, 0.0694], ["O", "4e", 0, 0, 0.2093], ["O", "8g", 0, 0.5, 0.1389]], "relaxed_in": "r²SCAN", "starting_structure": "a calculated one from the Materials Project"}, "ground_state": {"method": "r²SCAN", "program": "dft", "energy_above_hull_meV_per_atom": 0, "magnetic_order": "none"}, "notes_on_the_results": {"notes": ["The bands have a gap of 2.26 eV, against a gap of 2.26 eV without spin–orbit coupling.", "The sums count the calculated bands' states within 1.2 eV of the band edges, with BoltzTraP2's limit on the Fermi function's argument (fd._FD_XMAX) set to 60. For the second set, our script finds the mean squared velocity at each energy in bins of 0.005 meV, on up to eight randomly shifted k-meshes.", "BoltzTraP2 interpolated the bands from 392 k-points that symmetry leaves distinct, and misses further points near the edges by about 1 meV. The crystal's lattice planes lie up to 14.1 Å apart, so each k-point near a band edge was put on a line of 16 across the zone, at right angles to those planes. As a check, the sums were repeated with lines of half as many, and with a Fourier series that is smoother from one line to the next, each time with other random shifts. That changes the given tables of Seebeck coefficients and conductivities by 2% or less, with a coefficient's size taken as at least 86 μV/K and at most 500.", "The values without an axis are for grains of all orientations side by side. It can conduct under 5% as well along c as it does at best, so the coefficient there is of little use."]}, "run_times": {"this_property": ["r²SCAN+SOC single point with band energies, 5 runs (17 atoms, 49 k-points): from 28 s (bands at 30 k-points) to 7.2 min (bands at 141 k-points) on 16 vCPUs, summing to 15 min.", "BoltzTraP2, band interpolation and Boltzmann transport, 3 runs (17 atoms, 17 bands): from 22 s (216 irreducible k-points) to 37 s (392 irreducible k-points) on 4 vCPUs (AMD EPYC), summing to 84 s.", "Together these used 4.1 vCPU-hours."]}}